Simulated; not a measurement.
{"material": "CoSi₂ on GaP(001)", "family": "semiconductors under one contact", "design": {"semiconductor": "GaP", "face": "(001)", "contact": "CoSi2"}, "name": "CoSi₂ on GaP(001)", "semiconductor": "GaP", "semiconductor_face": "(001)", "contact": "CoSi2", "contact_structure": "fluorite type", "contact_space_group": "Fm-3m", "spin": "none, so any magnetic order is left out", "terminating_element": null, "segregated_element": null, "method": "Periodic cells of alternating semiconductor and contact, each with two interfaces and its own orientation of the contact, which takes the strain. The learned potential PET-MAD chose each cell's endings and arrangement. Our DFT code then relaxed all but the semiconductor's middle in r²SCAN (PAW, 480 eV). A barrier joins r²SCAN's Fermi level to the bulk's HSE06 band edges through the electrostatic potential in that middle, with spin–orbit coupling in the valence edge. It and the interface energy are means of the cell's two interfaces. The interface energy is against the bulk semiconductor and the strained contact, whose strain energy is the learned potential's, at the chemical potentials given, which are in the middle of any range that is left free, and against the pure element for any added atoms. That with no reservoir has each cell at the potentials that favour it least, of those that the two crystals allow. A relaxation has settled once its forces are under 0.12 eV/Å and the next step promises under 0.03 eV, or once they are under 0.35 eV/Å and two steps have gained under 0.03 eV.", "check_against_measurements": {"summary": "The calculated electron barriers were compared with 84 published values, for cleanly laid metals and a few silicides on 16 semiconductors, and their difference between two semiconductors under one contact was 0.42 eV off (root mean square), or 0.38 eV without two partly finished cases. Diamond, SiC, GaN and ZnO were then set aside, as their barriers had been 0.6 to 1.2 eV off in separate checks of changing the contact, and on the other eleven it was 0.30 eV off, against 0.58 eV for predicting none, with barriers that were 0.16 eV too low on average, and nearly 0.4 eV on ZnS, ZnTe and CdTe. The difference between two contacts on one III–V crystal was worse than predicting none, and so was that between two nitrides or other such compounds on Si or Ge. On Ge, counting a later comparison, six of the seven contacts that were calculated under 0.35 eV measure 0.49 to 0.60. The ordered alloys, InAs, GaSb, AlSb, AlP, BP, BAs, BeTe, CdSe, the polar faces of CdS, compound contacts on any of these but Si and Ge, hole barriers, interface energies and the effect of changing the face are unchecked.", "properties": {"electron barrier": {"bar": "missed, with an error in a change of 0.42 eV, against a bar of 0.40 and 1.50 for predicting no change, once two partly finished cases are counted", "least_change_taken_as_resolved": "0.45 eV"}}, "failed": {"a barrier's change between two contacts on one III–V crystal": "an error in a change of 0.22 eV, against a bar of 0.40 and 0.17 for predicting no change", "a barrier's change between two nitrides or other such compounds on Si or Ge": "an error in a change of 0.36 eV, against a bar of 0.40 and 0.26 for predicting no change"}}, "notes": ["with one cell, the barrier is that of the arrangement found, and another search could give a different one", "every interface is clean and at 0 K; the search lets the outer 3 to 4 Å of each crystal mix, which for a reactive metal can take up most or all of the contact, as that may be only 11 Å thick", "the search is short and can miss the lowest arrangement, and the barriers have no image lowering or band bending", "the k-mesh is shifted to leave out the zone's centre, so states at a band's very edge aren't sampled; a negative barrier means that the Fermi level lies in the band, and its size is rough", "VASP supplied the band edges' small steps from the k-mesh to the true extrema, and the spin–orbit shift"], "caution": "Some of these results are doubtful; see the notes after them.", "electron_barrier_eV": 1.32, "hole_barrier_eV": 0.92, "hse06_band_gap_eV": 2.23, "interface_energy_J_per_m2": 1.2, "interface_energy_with_no_reservoir_J_per_m2": 2.06, "values_are": "means over the cells", "cells_without_a_result": 0, "barrier_standard_error_eV": 0.14, "barrier_standard_error_is": "from the 0.14 eV by which such a contact's cells usually scatter", "chemical_potentials_against_the_elements_eV": {"Ga": -0.53, "P": -0.53, "Co": -0.62, "Si": -0.31}, "cells": [{"contact_face": "(100)", "contact_strains_percent": [2.5, 2.5], "area_angstrom2": 59.4, "formula": "Co27Ga32P36Si40", "electron_barrier_eV": 1.32, "hole_barrier_eV": 0.92, "interface_energy_J_per_m2": 1.2, "k_mesh": [4, 4, 1], "largest_force_eV_per_angstrom": 0.063, "relaxation_settled": true, "thickest_mixed_layer_angstrom": 0.0, "contact_atoms": 67, "contact_atoms_over_3.6_angstrom_from_the_semiconductors": 40, "structure_from_the_learned_potential": {"lattice_angstrom": [[7.707, 0.0, 0.0], [0.0, 7.707, 0.0], [3.862, -3.857, 37.122]], "species": ["Co", "Co", "Co", "Co", "Si", "Si", "Si", "Si", "Si", "Si", "Si", "Si", "Co", "Co", "Co", "Co", "Co", "Co", "P", "P", "P", "P", "Ga", "Ga", "Ga", "Ga", "P", "P", "P", "P", "Ga", "Ga", "Ga", "Ga", "P", "P", "P", "P", "Ga", "Ga", "Ga", "Ga", "P", "P", "P", "P", "Ga", "Ga", "Ga", "Ga", "P", "P", "P", "P", "Ga", "Ga", "Ga", "Ga", "P", "P", "P", "P", "Ga", "Ga", "Ga", "Ga", "P", "P", "P", "P", "Ga", "Ga", "Ga", "Ga", "P", "P", "P", "P", "Ga", "Ga", "Ga", "Ga", "P", "P", "P", "P", "Co", "Co", "Co", "Co", "Co", "Si", "Si", "Si", "Si", "Si", "Si", "Si", "Si", "Co", "Co", "Co", "Co", "Si", "Si", "Si", "Si", "Si", "Si", "Si", "Si", "Co", "Co", "Co", "Co", "Si", "Si", "Si", "Si", "Si", "Si", "Si", "Si", "Co", "Co", "Co", "Co", "Si", "Si", "Si", "Si", "Si", "Si", "Si", "Si"], "cartesian_positions_angstrom": [[5.777, 5.778, -14.004], [1.923, 5.778, -14.004], [1.922, 1.925, -13.998], [5.776, 1.925, -13.998], [-0.003, 5.776, -12.846], [3.851, 5.776, -12.846], [3.852, 1.923, -12.72], [-0.002, 1.923, -12.719], [5.78, 3.776, -12.665], [1.926, 3.776, -12.665], [1.929, 0.074, -12.666], [5.782, 0.074, -12.666], [-0.003, 3.912, -11.441], [3.851, 3.912, -11.441], [0.002, 7.638, -11.443], [3.855, 7.638, -11.443], [5.778, 5.778, -11.402], [1.924, 5.778, -11.402], [3.856, 1.924, -10.297], [0.002, 1.924, -10.297], [-0.002, 5.778, -10.213], [3.852, 5.778, -10.213], [1.928, 1.924, -8.945], [5.782, 1.924, -8.945], [5.778, 5.78, -8.754], [1.924, 5.78, -8.754], [5.782, 3.812, -7.494], [1.928, 3.813, -7.494], [1.928, 0.038, -7.493], [5.781, 0.038, -7.493], [3.856, 3.851, -6.132], [3.856, 0.004, -6.131], [0.002, 3.851, -6.133], [0.002, 0.004, -6.131], [3.854, 5.781, -4.769], [3.854, 1.927, -4.769], [0.0, 5.781, -4.769], [0.0, 1.927, -4.769], [5.781, 1.927, -3.406], [5.781, 5.781, -3.406], [1.927, 1.927, -3.406], [1.927, 5.781, -3.406], [5.781, 3.854, -2.044], [5.781, 0.0, -2.044], [1.927, 3.854, -2.044], [1.927, 0.0, -2.044], [0.0, 0.0, -0.681], [0.0, 3.854, -0.681], [3.854, 0.0, -0.681], [3.854, 3.854, -0.681], [0.0, 1.927, 0.681], [0.0, 5.781, 0.681], [3.854, 1.927, 0.681], [3.854, 5.781, 0.681], [1.927, 5.781, 2.044], [1.927, 1.927, 2.044], [5.781, 5.781, 2.044], [5.781, 1.927, 2.044], [1.927, 0.0, 3.406], [1.927, 3.854, 3.406], [5.781, 0.0, 3.406], [5.781, 3.854, 3.406], [3.854, 3.854, 4.769], [3.854, 0.0, 4.769], [7.708, 3.854, 4.769], [7.708, 0.0, 4.769], [3.852, 5.778, 6.13], [3.852, 1.928, 6.131], [7.707, 5.777, 6.125], [7.706, 1.929, 6.125], [5.783, 1.937, 7.498], [5.784, 5.771, 7.498], [1.923, 1.938, 7.499], [1.923, 5.77, 7.498], [5.811, 7.706, 8.84], [1.894, 7.707, 8.839], [5.799, 3.853, 8.87], [1.909, 3.853, 8.872], [3.852, 0.001, 10.128], [3.857, 3.854, 10.194], [-0.0, 7.707, 10.271], [0.001, 3.854, 10.293], [3.849, 5.837, 11.618], [3.852, 1.868, 11.617], [-0.003, 1.912, 11.648], [7.701, 5.795, 11.648], [3.851, 3.851, 12.764], [5.741, 1.958, 12.79], [1.962, 1.958, 12.791], [1.959, 5.746, 12.79], [5.737, 5.746, 12.791], [1.926, 7.706, 14.013], [5.782, 7.705, 14.012], [5.847, 3.853, 14.05], [1.86, 3.855, 14.053], [-0.003, 5.789, 14.069], [-0.002, 1.921, 14.069], [3.849, 5.871, 14.128], [3.854, 1.839, 14.129], [3.854, 3.854, 15.313], [-0.001, 7.707, 15.33], [-0.0, 3.853, 15.36], [3.853, 0.0, 15.402], [5.801, -0.001, 16.64], [5.766, 3.854, 16.641], [1.91, -0.001, 16.64], [1.947, 3.854, 16.642], [3.858, 1.954, 16.668], [3.858, 5.754, 16.671], [0.004, 1.916, 16.657], [0.004, 5.792, 16.659], [1.929, 5.773, 17.938], [1.929, 1.931, 17.937], [5.783, 5.773, 17.938], [5.782, 1.931, 17.937], [3.859, 5.778, 19.235], [3.859, 1.925, 19.227], [0.006, 5.776, 19.232], [0.005, 1.927, 19.224], [1.932, 7.705, 19.229], [1.931, 3.853, 19.238], [5.786, 7.705, 19.229], [5.787, 3.853, 19.237], [0.003, 3.849, 20.534], [0.003, 7.704, 20.529], [3.857, 3.849, 20.534], [3.857, 7.704, 20.53], [1.932, 3.846, 21.828], [1.932, -0.001, 21.824], [5.786, 3.846, 21.828], [5.786, -0.001, 21.824], [0.006, 5.778, 21.806], [0.007, 1.922, 21.782], [3.859, 5.778, 21.807], [3.86, 1.922, 21.783]]}, "structure_relaxed_in_r2scan": {"lattice_angstrom": [[7.707, 0.0, 0.0], [0.0, 7.707, 0.0], [3.859, -3.853, 37.157]], "species": ["Co", "Co", "Co", "Co", "Si", "Si", "Si", "Si", "Si", "Si", "Si", "Si", "Co", "Co", "Co", "Co", "Co", "Co", "P", "P", "P", "P", "Ga", "Ga", "Ga", "Ga", "P", "P", "P", "P", "Ga", "Ga", "Ga", "Ga", "P", "P", "P", "P", "Ga", "Ga", "Ga", "Ga", "P", "P", "P", "P", "Ga", "Ga", "Ga", "Ga", "P", "P", "P", "P", "Ga", "Ga", "Ga", "Ga", "P", "P", "P", "P", "Ga", "Ga", "Ga", "Ga", "P", "P", "P", "P", "Ga", "Ga", "Ga", "Ga", "P", "P", "P", "P", "Ga", "Ga", "Ga", "Ga", "P", "P", "P", "P", "Co", "Co", "Co", "Co", "Co", "Si", "Si", "Si", "Si", "Si", "Si", "Si", "Si", "Co", "Co", "Co", "Co", "Si", "Si", "Si", "Si", "Si", "Si", "Si", "Si", "Co", "Co", "Co", "Co", "Si", "Si", "Si", "Si", "Si", "Si", "Si", "Si", "Co", "Co", "Co", "Co", "Si", "Si", "Si", "Si", "Si", "Si", "Si", "Si"], "cartesian_positions_angstrom": [[5.778, 5.776, -13.981], [1.926, 5.776, -13.981], [1.925, 1.924, -13.966], [5.778, 1.924, -13.966], [-0.002, 5.777, -12.826], [3.852, 5.784, -12.825], [3.851, 1.922, -12.705], [-0.002, 1.925, -12.706], [5.78, 3.789, -12.659], [1.924, 3.789, -12.659], [1.927, 0.057, -12.661], [5.778, 0.057, -12.661], [-0.002, 3.915, -11.418], [3.852, 3.915, -11.421], [-0.001, 7.641, -11.422], [3.853, 7.642, -11.417], [5.779, 5.777, -11.39], [1.925, 5.777, -11.39], [3.853, 1.927, -10.313], [-0.001, 1.923, -10.314], [-0.002, 5.779, -10.202], [3.852, 5.777, -10.201], [1.926, 1.925, -8.974], [5.78, 1.925, -8.974], [5.779, 5.778, -8.761], [1.925, 5.778, -8.761], [5.78, 3.808, -7.506], [1.926, 3.808, -7.506], [1.926, 0.043, -7.507], [5.78, 0.043, -7.507], [3.853, 3.849, -6.138], [3.853, 0.004, -6.138], [-0.0, 3.849, -6.138], [-0.0, 0.004, -6.138], [3.854, 5.781, -4.769], [3.854, 1.927, -4.769], [0.0, 5.781, -4.769], [0.0, 1.927, -4.769], [5.781, 1.927, -3.406], [5.781, 5.781, -3.406], [1.927, 1.927, -3.406], [1.927, 5.781, -3.406], [5.781, 3.854, -2.044], [5.781, 0.0, -2.044], [1.927, 3.854, -2.044], [1.927, 0.0, -2.044], [0.0, 0.0, -0.681], [0.0, 3.854, -0.681], [3.854, 0.0, -0.681], [3.854, 3.854, -0.681], [0.0, 1.927, 0.681], [0.0, 5.781, 0.681], [3.854, 1.927, 0.681], [3.854, 5.781, 0.681], [1.927, 5.781, 2.044], [1.927, 1.927, 2.044], [5.781, 5.781, 2.044], [5.781, 1.927, 2.044], [1.927, 0.0, 3.406], [1.927, 3.854, 3.406], [5.781, 0.0, 3.406], [5.781, 3.854, 3.406], [3.854, 3.854, 4.769], [3.854, 0.0, 4.769], [7.708, 3.854, 4.769], [7.708, 0.0, 4.769], [3.853, 5.78, 6.142], [3.853, 1.928, 6.142], [7.707, 5.777, 6.13], [7.707, 1.931, 6.131], [5.787, 1.932, 7.505], [5.787, 5.774, 7.505], [1.92, 1.933, 7.506], [1.92, 5.774, 7.505], [5.818, 7.707, 8.861], [1.887, 7.707, 8.861], [5.8, 3.854, 8.886], [1.906, 3.854, 8.886], [3.853, -0.003, 10.135], [3.853, 3.852, 10.207], [-0.001, 7.706, 10.31], [-0.001, 3.853, 10.31], [3.852, 5.846, 11.602], [3.853, 1.859, 11.601], [-0.001, 1.927, 11.659], [7.706, 5.778, 11.66], [3.853, 3.852, 12.736], [5.737, 1.95, 12.748], [1.97, 1.95, 12.748], [1.969, 5.753, 12.749], [5.737, 5.753, 12.749], [1.934, 7.705, 13.997], [5.773, 7.706, 13.997], [5.83, 3.851, 14.018], [1.876, 3.851, 14.018], [-0.001, 5.801, 14.048], [-0.0, 1.901, 14.046], [3.853, 5.858, 14.103], [3.853, 1.846, 14.101], [3.853, 3.852, 15.297], [-0.0, 7.705, 15.304], [0.0, 3.849, 15.304], [3.854, -0.001, 15.38], [5.796, -0.002, 16.618], [5.768, 3.85, 16.617], [1.91, -0.003, 16.617], [1.939, 3.85, 16.617], [3.855, 1.951, 16.65], [3.855, 5.756, 16.654], [0.001, 1.92, 16.631], [0.002, 5.781, 16.635], [1.924, 5.77, 17.926], [1.923, 1.932, 17.93], [5.787, 5.77, 17.926], [5.787, 1.932, 17.931], [3.855, 5.772, 19.254], [3.854, 1.93, 19.244], [0.001, 5.779, 19.248], [0.001, 1.921, 19.239], [1.928, 7.703, 19.243], [1.932, 3.854, 19.256], [5.785, 7.703, 19.243], [5.781, 3.854, 19.256], [0.003, 3.852, 20.562], [0.003, 7.702, 20.563], [3.857, 3.854, 20.565], [3.857, 7.704, 20.551], [1.93, 3.849, 21.874], [1.933, -0.001, 21.872], [5.783, 3.849, 21.874], [5.779, -0.001, 21.872], [0.003, 5.776, 21.856], [0.003, 1.925, 21.83], [3.857, 5.782, 21.856], [3.857, 1.921, 21.829]]}}], "notes_on_the_results": {"notes": ["in cell 1 the two interfaces together are rich in the semiconductor's anions, as the search could choose among a face's endings and add atoms; a real contact with fewer to draw on could have another barrier", "the search could add or remove atoms at the chemical potentials given, as if from a reservoir, and the interface energy includes what that gained; had the two crystals been their only source, with pure elements left over, the same cells would give 2.06 J/m², or less if those elements reacted in turn"]}, "run_times": ["structure search with the learned potential PET-MAD, 3 runs (131 to 167 atoms): 489 to 554 s each on 16 vCPUs (Intel Xeon).", "r²SCAN relaxation in our DFT code (135 atoms): 171 s on 16 vCPUs (AMD EPYC).", "r²SCAN single point in our DFT code (135 atoms): 390 s on 16 vCPUs (AMD EPYC)."]}